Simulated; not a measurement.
{"series": "The ions of OsFₙ, in the gas", "what_changes": "the number of F ligands, n", "about": "These values are gathered from the members' own records, and the series may have further members that aren't given here. A pair of members is compared in the methods that have both. The methods disagree on it if two put it in opposite orders, each by more than any stated margin, and it's otherwise too close to tell if one is within that margin. Signs are counted likewise. A percentage is null where the mean size is within the margin. Agreement between methods doesn't show that they're right.", "quantities": [{"quantity": "the vertical ionisation energy, in eV", "methods_and_checks": ["Single points in PySCF, in a triple-zeta basis with diffuse functions (quadruple zeta for CCSD(T)), on ωB97X-D3(BJ) structures, with a shared spin–orbit shift and, unless the value is vertical, zero-point energy. A member may never have been made. The check that follows covers only the members that are marked as within it. On 24 measured vertical ionisation energies of transition metals' compounds (d⁰ and d¹⁰ halides and oxides, metallocenes and two carbonyls), ωB97M-V is off by a mean of 0.22 eV (2.3%), which passes the limit of 5% that was set beforehand, as do its trends."], "members": [{"member": "OsF", "note": "The spin–orbit shift, which is only rough for a transition metal's ions, is 0.33 eV for this value.", "ωB97M-V": 8.93, "PBE0-D3(BJ)": 8.83, "r²SCAN-D4": 8.99, "B2GP-PLYP-D3(BJ)": 8.91, "CCSD(T)": 8.91}, {"member": "OsF2", "ωB97M-V": 10.17, "PBE0-D3(BJ)": 10.0, "r²SCAN-D4": 9.9, "B2GP-PLYP-D3(BJ)": 10.08, "CCSD(T)": 9.93}, {"member": "OsF3", "ωB97M-V": 10.52, "PBE0-D3(BJ)": 10.31, "r²SCAN-D4": 10.19, "B2GP-PLYP-D3(BJ)": 10.39, "CCSD(T)": 10.37}, {"member": "OsF4", "note": "The methods disagree on the spin of OsF4: the triplet is lower in r²SCAN-D4, by up to 0.07 eV. The relaxed OsF4 is taken as the quintet in every method. CCSD(T) is unsure, since its triples move it by 0.80 eV for this value.", "ωB97M-V": 11.75, "PBE0-D3(BJ)": 11.55, "r²SCAN-D4": 11.04, "B2GP-PLYP-D3(BJ)": 11.43, "CCSD(T)": 11.66}, {"member": "OsF5", "note": "CCSD(T) is unsure, since its triples move it by 0.88 eV for this value.", "ωB97M-V": 12.02, "PBE0-D3(BJ)": 11.77, "r²SCAN-D4": 11.19, "B2GP-PLYP-D3(BJ)": 11.56, "CCSD(T)": 11.83}, {"member": "OsF6", "note": "ωB97M-V lies 0.31 eV outside the other functionals' range for this value, so the main value is unsure. In smaller compounds of transition metals where it did so, CCSD(T) usually lay towards the others.", "ωB97M-V": 12.74, "PBE0-D3(BJ)": 12.42, "r²SCAN-D4": 11.77, "B2GP-PLYP-D3(BJ)": 11.98}], "agreement": {"margin": 0.05, "all methods": {"on_each_member's_sign": {"agree": 6, "disagree": 0}, "on_each_pair's_order": {"agree": 15, "disagree": 0}}, "PBE0-D3(BJ) against ωB97M-V": {"on_each_member's_sign": {"agree": 6, "disagree": 0}, "on_each_pair's_order": {"agree": 15, "disagree": 0}, "mean_difference": -0.208, "mean_absolute_difference_as_percent_of_the_mean_size": 1.9, "mean_absolute_difference_in_changes_between_members_as_percent_of_their_mean_size": 5.2}, "r²SCAN-D4 against ωB97M-V": {"on_each_member's_sign": {"agree": 6, "disagree": 0}, "on_each_pair's_order": {"agree": 15, "disagree": 0}, "mean_difference": -0.508, "mean_absolute_difference_as_percent_of_the_mean_size": 4.8, "mean_absolute_difference_in_changes_between_members_as_percent_of_their_mean_size": 27.9}, "B2GP-PLYP-D3(BJ) against ωB97M-V": {"on_each_member's_sign": {"agree": 6, "disagree": 0}, "on_each_pair's_order": {"agree": 15, "disagree": 0}, "mean_difference": -0.297, "mean_absolute_difference_as_percent_of_the_mean_size": 2.7, "mean_absolute_difference_in_changes_between_members_as_percent_of_their_mean_size": 19.4}, "CCSD(T) against ωB97M-V": {"on_each_member's_sign": {"agree": 5, "disagree": 0}, "on_each_pair's_order": {"agree": 10, "disagree": 0}, "mean_difference": -0.138, "mean_absolute_difference_as_percent_of_the_mean_size": 1.3, "mean_absolute_difference_in_changes_between_members_as_percent_of_their_mean_size": 7.0}}}, {"quantity": "the adiabatic ionisation energy, in eV", "methods_and_checks": ["Single points in PySCF, in a triple-zeta basis with diffuse functions (quadruple zeta for CCSD(T)), on ωB97X-D3(BJ) structures, with a shared spin–orbit shift and, unless the value is vertical, zero-point energy. A member may never have been made. Each ion has the lowest form that any start reached. Other isomers weren't searched for, and may lie lower. The check that follows covers only the members that are marked as within it. On 23 measured adiabatic ionisation energies of transition metals' compounds (small oxides, carbonyls, Cp compounds and three monofluorides), ωB97M-V is off by a mean of 0.22 eV (2.9%), which passes the limit of 5% that was set beforehand, as do its trends."], "members": [{"member": "OsF", "note": "The spin–orbit shift, which is only rough for a transition metal's ions, is 0.33 eV for this value.", "ωB97M-V": 8.92, "PBE0-D3(BJ)": 8.81, "r²SCAN-D4": 8.97, "B2GP-PLYP-D3(BJ)": 8.9, "CCSD(T)": 8.9}, {"member": "OsF2", "ωB97M-V": 10.03, "PBE0-D3(BJ)": 9.84, "r²SCAN-D4": 9.76, "B2GP-PLYP-D3(BJ)": 9.94, "CCSD(T)": 9.8}, {"member": "OsF3", "ωB97M-V": 9.74, "PBE0-D3(BJ)": 9.66, "r²SCAN-D4": 9.5, "B2GP-PLYP-D3(BJ)": 9.66, "CCSD(T)": 9.77}, {"member": "OsF4", "note": "The methods disagree on the spin of OsF4: the triplet is lower in r²SCAN-D4, by up to 0.07 eV. The relaxed OsF4 is taken as the quintet in every method. The methods disagree on the spin of OsF4⁺: the doublet is lower in ωB97M-V, by up to 0.08 eV. The relaxed OsF4⁺ is taken as the quartet in every method.", "ωB97M-V": 11.33, "PBE0-D3(BJ)": 11.13, "r²SCAN-D4": 10.75, "B2GP-PLYP-D3(BJ)": 11.13, "CCSD(T)": 11.36}, {"member": "OsF5", "ωB97M-V": 11.3, "PBE0-D3(BJ)": 11.09, "r²SCAN-D4": 10.73, "B2GP-PLYP-D3(BJ)": 11.07, "CCSD(T)": 11.29}, {"member": "OsF6", "ωB97M-V": 12.52, "PBE0-D3(BJ)": 12.24, "r²SCAN-D4": 11.76, "B2GP-PLYP-D3(BJ)": 12.01}], "agreement": {"margin": 0.05, "all methods": {"on_each_member's_sign": {"agree": 6, "disagree": 0}, "on_each_pair's_order": {"agree": 13, "disagree": 0, "too_close_to_tell": 2}}, "PBE0-D3(BJ) against ωB97M-V": {"on_each_member's_sign": {"agree": 6, "disagree": 0}, "on_each_pair's_order": {"agree": 14, "disagree": 0, "too_close_to_tell": 1}, "mean_difference": -0.178, "mean_absolute_difference_as_percent_of_the_mean_size": 1.7, "mean_absolute_difference_in_changes_between_members_as_percent_of_their_mean_size": 5.4}, "r²SCAN-D4 against ωB97M-V": {"on_each_member's_sign": {"agree": 6, "disagree": 0}, "on_each_pair's_order": {"agree": 14, "disagree": 0, "too_close_to_tell": 1}, "mean_difference": -0.395, "mean_absolute_difference_as_percent_of_the_mean_size": 3.9, "mean_absolute_difference_in_changes_between_members_as_percent_of_their_mean_size": 22.3}, "B2GP-PLYP-D3(BJ) against ωB97M-V": {"on_each_member's_sign": {"agree": 6, "disagree": 0}, "on_each_pair's_order": {"agree": 14, "disagree": 0, "too_close_to_tell": 1}, "mean_difference": -0.188, "mean_absolute_difference_as_percent_of_the_mean_size": 1.8, "mean_absolute_difference_in_changes_between_members_as_percent_of_their_mean_size": 12.5}, "CCSD(T) against ωB97M-V": {"on_each_member's_sign": {"agree": 5, "disagree": 0}, "on_each_pair's_order": {"agree": 8, "disagree": 0, "too_close_to_tell": 2}, "mean_difference": -0.04, "mean_absolute_difference_as_percent_of_the_mean_size": 0.6, "mean_absolute_difference_in_changes_between_members_as_percent_of_their_mean_size": 8.9}}}, {"quantity": "the adiabatic electron affinity, in eV", "methods_and_checks": ["Single points in PySCF, in a triple-zeta basis with diffuse functions (quadruple zeta for CCSD(T)), on ωB97X-D3(BJ) structures, with a shared spin–orbit shift and, unless the value is vertical, zero-point energy. A member may never have been made. Each ion has the lowest form that any start reached. Other isomers weren't searched for, and may lie lower. The check that follows covers only the members that are marked as within it. On 36 measured adiabatic electron affinities of transition metals' compounds (mostly oxides and carbonyls, with only two halides), ωB97M-V is off by a mean of 0.20 eV (9.8%), which passes the limit of 12% that was set beforehand, as do its trends."], "members": [{"member": "OsF", "note": "The spin–orbit shift, which is only rough for a transition metal's ions, is 0.33 eV for this value.", "ωB97M-V": 1.6, "PBE0-D3(BJ)": 1.63, "r²SCAN-D4": 1.61, "B2GP-PLYP-D3(BJ)": 1.64, "CCSD(T)": 1.79}, {"member": "OsF2", "ωB97M-V": 2.41, "PBE0-D3(BJ)": 2.26, "r²SCAN-D4": 2.37, "B2GP-PLYP-D3(BJ)": 2.44, "CCSD(T)": 2.45}, {"member": "OsF3", "ωB97M-V": 2.62, "PBE0-D3(BJ)": 2.53, "r²SCAN-D4": 2.44, "B2GP-PLYP-D3(BJ)": 2.62, "CCSD(T)": 2.75}, {"member": "OsF4", "note": "The methods disagree on the spin of OsF4: the triplet is lower in r²SCAN-D4, by up to 0.07 eV. The relaxed OsF4 is taken as the quintet in every method.", "ωB97M-V": 4.09, "PBE0-D3(BJ)": 3.81, "r²SCAN-D4": 3.75, "B2GP-PLYP-D3(BJ)": 4.02, "CCSD(T)": 4.05}, {"member": "OsF5", "ωB97M-V": 4.15, "PBE0-D3(BJ)": 3.95, "r²SCAN-D4": 3.73, "B2GP-PLYP-D3(BJ)": 4.05, "CCSD(T)": 4.23}, {"member": "OsF6", "ωB97M-V": 5.63, "PBE0-D3(BJ)": 5.32, "r²SCAN-D4": 4.87, "B2GP-PLYP-D3(BJ)": 5.4}], "agreement": {"margin": 0.05, "all methods": {"on_each_member's_sign": {"agree": 6, "disagree": 0}, "on_each_pair's_order": {"agree": 14, "disagree": 0, "too_close_to_tell": 1}}, "PBE0-D3(BJ) against ωB97M-V": {"on_each_member's_sign": {"agree": 6, "disagree": 0}, "on_each_pair's_order": {"agree": 15, "disagree": 0}, "mean_difference": -0.167, "mean_absolute_difference_as_percent_of_the_mean_size": 5.2, "mean_absolute_difference_in_changes_between_members_as_percent_of_their_mean_size": 8.6}, "r²SCAN-D4 against ωB97M-V": {"on_each_member's_sign": {"agree": 6, "disagree": 0}, "on_each_pair's_order": {"agree": 14, "disagree": 0, "too_close_to_tell": 1}, "mean_difference": -0.288, "mean_absolute_difference_as_percent_of_the_mean_size": 8.5, "mean_absolute_difference_in_changes_between_members_as_percent_of_their_mean_size": 19.2}, "B2GP-PLYP-D3(BJ) against ωB97M-V": {"on_each_member's_sign": {"agree": 6, "disagree": 0}, "on_each_pair's_order": {"agree": 14, "disagree": 0, "too_close_to_tell": 1}, "mean_difference": -0.055, "mean_absolute_difference_as_percent_of_the_mean_size": 2.3, "mean_absolute_difference_in_changes_between_members_as_percent_of_their_mean_size": 6.7}, "CCSD(T) against ωB97M-V": {"on_each_member's_sign": {"agree": 5, "disagree": 0}, "on_each_pair's_order": {"agree": 10, "disagree": 0}, "mean_difference": 0.08, "mean_absolute_difference_as_percent_of_the_mean_size": 3.2, "mean_absolute_difference_in_changes_between_members_as_percent_of_their_mean_size": 8.1}}}, {"quantity": "the peak of the total cross section for ionisation by electrons, in Å²", "methods_and_checks": ["The binary-encounter-Bethe (BEB) model, on PySCF's Hartree–Fock orbitals with its threshold moved to DFT's ionisation energy, or on G₀W₀'s levels from ωB97X-D3(BJ). Both have core potentials beyond Ne. On 1 measured peak cross section of a transition metal's compound, BEB on Hartree–Fock's levels is off by 0.30 Å² (2.0%), but that is too few to judge."], "members": [{"member": "OsF", "BEB on Hartree–Fock's levels": 6.31, "BEB on G₀W₀'s levels": 8.11}, {"member": "OsF2", "BEB on Hartree–Fock's levels": 6.71, "BEB on G₀W₀'s levels": 8.24}, {"member": "OsF3", "BEB on Hartree–Fock's levels": 7.07, "BEB on G₀W₀'s levels": 8.82}, {"member": "OsF4", "note": "The methods disagree on the spin of OsF4: the triplet is lower in r²SCAN-D4, by up to 0.07 eV. The relaxed OsF4 is taken as the quintet in every method.", "BEB on Hartree–Fock's levels": 7.54, "BEB on G₀W₀'s levels": 9.53}, {"member": "OsF5", "BEB on Hartree–Fock's levels": 8.18, "BEB on G₀W₀'s levels": 10.5}, {"member": "OsF6", "BEB on Hartree–Fock's levels": 8.88, "BEB on G₀W₀'s levels": 11.4}], "agreement": {"BEB on G₀W₀'s levels against BEB on Hartree–Fock's levels": {"on_each_member's_sign": {"agree": 6, "disagree": 0}, "on_each_pair's_order": {"agree": 15, "disagree": 0}, "mean_difference": 1.99, "mean_absolute_difference_as_percent_of_the_mean_size": 26.7, "mean_absolute_difference_in_changes_between_members_as_percent_of_their_mean_size": 38.6}}}, {"quantity": "the mean static electronic polarisability, in Å³", "methods_and_checks": ["ωB97M-V without its VV10 term, in PySCF, with all electrons in x2c-TZVPPall and diffuse functions. The polarisability is the electronic part alone, from the dipole in small static fields. The check that follows covers only the members that are marked as within it. On 16 measured polarisabilities (of hydrides, halides, three metallocenes and OsO4), ωB97M-V is off by a mean of 0.31 Å³ (3.6%), which passes the limit of 6% that was set beforehand, as do its trends."], "members": [{"member": "OsF", "ωB97M-V": 7.5}, {"member": "OsF2", "ωB97M-V": 5.32}, {"member": "OsF3", "ωB97M-V": 5.76}, {"member": "OsF4", "note": "The methods disagree on the spin of OsF4: the triplet is lower in r²SCAN-D4, by up to 0.07 eV. The relaxed OsF4 is taken as the quintet in every method.", "ωB97M-V": 6.02}, {"member": "OsF5", "ωB97M-V": 6.64}, {"member": "OsF6", "ωB97M-V": 7.5}]}]}